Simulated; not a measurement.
{"formula": "Cs2Ca2BiAs", "space_group": "P4mm", "property": "refractive index and optical absorption", "method": {"name": "r²SCAN+rVV10 by independent particles, moved to HSE06's gap, without excitons, local fields, phonons or spin–orbit coupling", "program": "dft", "known_error": "In our tests on 54 crystals with direct gaps over 1.2 eV, it missed the refractive index measured below the gap by 3% on average, while Abbe numbers were about a quarter too high, and absorption near the edge was often only half the measured."}, "notes": ["If p, d or f levels of Bi form a band edge, spin–orbit coupling mixes them, which can shrink the spread between polarisations.", "The onsets share the error of HSE06's gap. In our tests on 56 compounds of Tl, Pb or Bi, HSE06 without spin–orbit coupling missed the measured gap by 0.5 eV on average, and was usually too wide.", "The remaining notes are on the crystal's structure and ground state.", "Without spin–orbit coupling, the gap in r²SCAN+rVV10 of a compound of Pb, Bi or Po can be far wider than the real one, as it is in PbTe and Bi₂Te₃.", "With spin–orbit coupling a gap in r²SCAN+rVV10 is usually too narrow, so it needn't be nearer the real one than the gap without."], "caution": "Some of these results are doubtful; see the notes after them.", "structure": {"cell": {"a": 5.301, "c": 8.591}, "sites": [["Cs", "1a", 0, 0, 0], ["Cs", "1b", 0.5, 0.5, 0.2591], ["Ca", "2c", 0.5, 0, 0.6493], ["Bi", "1a", 0, 0, 0.4425], ["As", "1b", 0.5, 0.5, 0.8107]], "relaxed_in": "r²SCAN+rVV10", "starting_structure": "a calculated one from the Open Quantum Materials Database"}, "values": {"refractive_index_at_long_wavelengths": 2.53, "electronic_permittivity": 6.38, "refractive_index_at_589_nm": 3.08, "refractive_index_at_589_nm_by_polarisation": {"across c": 3.08, "along c": 3.1}, "birefringence_at_long_wavelengths": 0.021, "birefringence_at_589_nm": 0.026, "abbe_number": null, "onset_of_direct_absorption_at_1_per_μm_eV": 1.99, "onset_above_band_gap_eV": 0.16, "onset_of_direct_absorption_at_10_per_μm_eV": 2.45, "direct_absorption_at_589_nm_per_μm": 2.2, "efficiency_of_an_ideal_solar_cell_0.5_μm_thick_by_direct_absorption_percent": 21.5}, "ground_state": {"method": "r²SCAN+rVV10", "program": "dft", "energy_above_hull_meV_per_atom": 14, "magnetic_order": "none"}, "notes_on_the_results": {"notes": ["Every transition is moved up by 0.16 eV, which makes the least direct gap 1.87 eV, as in HSE06. The band gap in HSE06 is 1.83 eV, and without phonons nothing is absorbed between the two.", "The transition across r²SCAN+rVV10's least direct gap, at Γ, is allowed: its Kane energy 2|p|²/m is 2.41 eV, as a mean over polarisations (3.6 across c and 0.00 along c). That is summed over the 2 transitions within about 0.03 eV of the lowest.", "Some polarisation reaches 1 per μm at 1.92 eV, and at 2.31 eV all of them do, a spread of 0.39 eV. By axis, it is first reached at 1.92 eV across c and 2.31 eV along c.", "Up to 9 eV, the mean ε₂, smoothed by 0.1 eV, has peaks of 12 at 3.5 eV and 11 at 4.1 eV.", "Light of 589 nm lies above the direct gap, so the index there is the real part of a complex one, which we haven't tested and which can change fast with the wavelength. The mean index rises by 0.4657 from 656 to 486 nm, for an Abbe number of 4.5, which doesn't count, since the crystal absorbs at or near those wavelengths.", "Sunlight (AM1.5G) offers 18.9 mA/cm² above the band gap of 1.83 eV, of which a film 500 nm thick on a mirror, with no reflection at its front, absorbs 15.4. With only the radiative loss of a perfect absorber with that gap, a film's efficiency would be 21.5%.", "Spin–orbit coupling, which is left out, narrows the least direct gap by 0.47 eV, and may move the onsets by as much. The absorption at 589 nm could then be much stronger. A solar cell's efficiency could be far from this one."]}, "run_times": {"this_property": ["HSE06 single point with band energies (6 atoms, 75 k-points, bands at 5 k-points): 26 s on 16 vCPUs (Intel Xeon).", "r²SCAN+rVV10 single point with independent-particle optics (6 atoms, 64 k-points, 85 bands, k·p interpolation between the k-points): 42 s on 4 vCPUs (Intel Xeon).", "r²SCAN+rVV10 single point with independent-particle optics (6 atoms, 64 k-points, 1 k-point for the optics, 24 empty bands): 21 s on 4 vCPUs (Intel Xeon).", "Together these used 11 vCPU-minutes."]}}